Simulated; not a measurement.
{"material": "amorphous Si₇₉Al₁₁Ba₁₀ oxide", "family": "silicate glasses and oxynitrides", "design": {"base": "Si", "second": "Ba", "second_percent": 10, "third": "Al", "third_percent": 11, "fourth": null, "fourth_percent": 0, "nitrogen": 0}, "nominal_atomic_percent": {"Al": 3.87, "Ba": 3.51, "O": 64.85, "Si": 27.77}, "method": "One cell of this glass, which learned potentials quenched from the melt and DFT then relaxed. One cell's values scatter about the glass's. Springs kept the hot anions from pairing. So fast a quench leaves more disorder than a real glass has, and the composition may really crystallise or unmix. VASP then calculated the cells in r²SCAN+rVV10 at one k-point, without spin. A cell counts as relaxed if no force is over 0.15 eV/Å. A learned potential proposes how the ions follow a strain or a field, and directions in which it slides are pinned. That can leave one cell's modulus a fifth too high. The moduli are Voigt's averages, an upper bound. Neighbours are counted within 1.32 times the cation's usual distance to its three nearest anions, and their means are over the cations. The mean bond length averages each kind of bond's median. The formation energy is from the elements' crystals and molecules, whose runs had their own cutoff and k-meshes, with no correction. The electrons' responses are plain r²SCAN's. The spectrum is of independent electrons on a finer mesh, with the empty bands raised by HSE06's shift. Tauc's line is fitted where α is 30,000 to 200,000 per cm, and no gap is given where it ends well below the cells' lowest transitions. The index is at 633 nm, from ε∞ in a finite field, with that spectrum's dispersion.", "check_against_measurements": {"summary": "Against measurements on dense films and bulk glasses of oxides and oxynitrides, this method's mean error, and its root-mean-square error in a change, were: density 1% low and 5% (45 cases); Young's modulus 18% low and 21% (29 cases); index 1% high and 3% (34 cases); dielectric constant κ 3% low and 37% (76 cases); Tauc gap 13% low and 23% (31 cases, and 1 with no value). Over amorphous materials of all sorts, they were 1% high and 2% for 50 bond lengths, and 1% high and 13% for 53 coordination numbers. No formation energy or thermal conductivity was compared.", "properties": {"density": {"bar": "met", "least_change_taken_as_resolved": "12%"}, "Young's modulus": {"bar": "missed, with an error in a change of 21% (23% among films), against a bar of 11% and 64% for predicting no change", "least_change_taken_as_resolved": "26%"}, "refractive index": {"bar": "missed, with an error in a change of 4.1% among films, against a bar of 3.5% and 19% for predicting no change", "least_change_taken_as_resolved": "7%"}, "dielectric constant κ": {"bar": "missed, with an error in a change of 37% (45% among films), against a bar of 15% and 90% for predicting no change", "least_change_taken_as_resolved": "57%"}, "Tauc gap": {"bar": "missed, with an error in a change of 23%, against a bar of 9% and 39% for predicting no change", "least_change_taken_as_resolved": "26%"}, "mean bond length": {"bar": "missed, with an error in a change of 2.7% among films, against a bar of 2% and 22% for predicting no change", "least_change_taken_as_resolved": "4%"}, "mean coordination number": {"bar": "missed, with an error in a change of 13% (15% among films), against a bar of 10% and 69% for predicting no change", "least_change_taken_as_resolved": "17%"}}}, "atoms_in_the_cell": {"Al": 4, "Ba": 3, "O": 65, "Si": 28}, "density_g_per_cm3": 2.704, "youngs_modulus_gpa": 59.204, "mean_coordination": 4.429, "mean_bond_length_angstrom": 1.848, "formation_energy_ev_per_atom": -3.004, "bulk_modulus_gpa": 45.207, "shear_modulus_gpa": 23.096, "failures": [], "structure_from_the_learned_potential": {"cubic_cell_side_angstrom": 11.352, "positions_angstrom": {"Al": [[4.953, 3.95, 0.514], [5.586, 1.273, 3.474], [9.91, 9.666, 4.021], [5.672, 11.229, 8.897]], "Ba": [[9.588, 4.189, 7.576], [9.365, 0.654, 1.883], [2.541, 6.573, 0.788]], "O": [[0.299, 1.987, 0.359], [8.811, 1.612, 6.456], [5.143, 4.745, 7.988], [0.313, 6.293, 2.822], [7.079, 4.546, 2.981], [6.434, 0.916, 1.92], [4.71, 7.107, 8.762], [9.831, 0.779, 9.565], [5.309, 9.59, 9.17], [9.619, 6.478, 9.367], [5.059, 2.973, 3.503], [2.512, 1.01, 6.332], [11.242, 1.037, 5.864], [11.339, 4.343, 1.442], [4.721, 5.015, 1.842], [4.294, 4.933, 10.552], [2.812, 8.566, 9.789], [1.233, 8.583, 2.479], [6.55, 9.971, 0.497], [4.657, 0.625, 7.776], [9.993, 6.167, 0.571], [7.067, 7.524, 4.227], [9.216, 10.83, 5.076], [8.1, 2.734, 9.505], [1.625, 11.205, 1.477], [10.771, 8.27, 4.517], [4.123, 10.245, 5.878], [3.956, 2.526, 0.698], [2.659, 10.313, 7.965], [7.302, 0.303, 8.639], [5.071, 5.715, 4.234], [1.037, 3.124, 6.872], [6.857, 7.668, 1.676], [0.578, 5.647, 7.043], [2.806, 5.408, 6.342], [10.064, 10.785, 7.6], [8.508, 2.256, 3.697], [7.955, 3.782, 5.381], [4.559, 8.399, 4.175], [5.589, 7.001, 6.336], [7.793, 5.13, 10.527], [9.126, 6.723, 2.74], [2.538, 4.319, 8.668], [5.21, 0.554, 10.697], [2.441, 10.215, 3.887], [4.308, 2.613, 9.434], [2.541, 0.904, 10.591], [10.828, 4.271, 10.197], [4.918, 8.016, 11.229], [7.796, 0.713, 11.14], [1.968, 7.872, 7.367], [1.695, 7.186, 4.818], [0.245, 10.973, 10.617], [7.251, 6.325, 8.266], [6.502, 1.294, 5.01], [9.74, 4.481, 3.265], [4.784, 11.082, 3.472], [11.159, 10.643, 3.19], [6.522, 3.241, 0.28], [8.624, 9.286, 2.893], [9.201, 3.114, 0.484], [7.461, 7.804, 10.48], [0.726, 0.911, 8.342], [0.835, 6.579, 10.383], [0.367, 9.506, 8.762]], "Si": [[3.51, 11.239, 6.974], [4.015, 9.971, 4.301], [7.839, 2.078, 5.234], [0.605, 7.612, 3.688], [7.888, 3.571, 10.92], [5.553, 7.192, 4.712], [1.792, 4.499, 7.262], [8.342, 3.926, 3.737], [5.431, 4.506, 3.206], [5.669, 6.289, 7.771], [10.836, 3.407, 0.259], [4.098, 4.202, 9.131], [10.76, 5.969, 10.497], [3.933, 1.685, 10.715], [1.862, 9.035, 8.506], [1.74, 6.684, 6.337], [10.302, 5.639, 2.151], [6.409, 0.225, 0.5], [8.016, 6.503, 9.708], [4.43, 8.385, 9.689], [1.189, 0.6, 0.081], [1.303, 10.225, 2.745], [1.075, 1.467, 6.875], [11.061, 11.075, 8.967], [7.962, 7.795, 2.877], [9.837, 0.294, 6.288], [8.282, 1.076, 9.604], [6.466, 8.37, 0.303]]}}, "structure_relaxed_by_dft": {"cubic_cell_side_angstrom": 11.295, "positions_angstrom": {"Al": [[4.874, 3.921, 0.523], [5.571, 1.262, 3.449], [9.834, 9.596, 4.044], [5.66, 11.188, 8.838]], "Ba": [[9.529, 4.209, 7.515], [9.341, 0.649, 1.895], [2.533, 6.576, 0.803]], "O": [[0.312, 1.974, 0.342], [8.761, 1.623, 6.44], [5.088, 4.715, 7.952], [0.344, 6.228, 2.854], [7.041, 4.541, 2.948], [6.466, 0.944, 1.917], [4.671, 7.067, 8.755], [9.817, 0.911, 9.433], [5.313, 9.549, 9.117], [9.589, 6.453, 9.311], [5.035, 2.951, 3.493], [2.509, 0.996, 6.224], [11.163, 0.965, 5.797], [11.292, 4.296, 1.449], [4.663, 4.997, 1.844], [4.202, 4.904, 10.511], [2.806, 8.585, 9.771], [1.193, 8.536, 2.479], [6.557, 9.933, 0.531], [4.618, 0.646, 7.747], [10.032, 6.171, 0.572], [7.064, 7.46, 4.242], [9.09, 10.753, 5.07], [8.025, 2.782, 9.446], [1.57, 11.119, 1.472], [10.694, 8.196, 4.539], [4.203, 10.236, 5.81], [3.891, 2.484, 0.712], [2.649, 10.233, 7.839], [7.281, 0.335, 8.568], [5.051, 5.675, 4.248], [1.0, 3.084, 6.761], [6.81, 7.599, 1.687], [0.566, 5.611, 6.973], [2.801, 5.346, 6.273], [9.972, 10.708, 7.578], [8.438, 2.238, 3.697], [7.867, 3.776, 5.367], [4.554, 8.347, 4.129], [5.547, 6.99, 6.33], [7.757, 5.157, 10.544], [9.094, 6.667, 2.716], [2.478, 4.253, 8.596], [5.205, 0.551, 10.645], [2.442, 10.154, 3.88], [4.266, 2.589, 9.401], [2.531, 0.813, 10.53], [10.8, 4.261, 10.134], [4.899, 8.001, 11.197], [7.798, 0.723, 11.061], [2.005, 7.781, 7.379], [1.725, 7.2, 4.812], [0.164, 10.916, 10.568], [7.208, 6.276, 8.245], [6.436, 1.26, 5.013], [9.706, 4.443, 3.28], [4.765, 11.016, 3.365], [11.096, 10.582, 3.254], [6.45, 3.234, 0.28], [8.584, 9.223, 2.878], [9.147, 3.112, 0.482], [7.452, 7.808, 10.433], [0.758, 0.883, 8.261], [0.89, 6.567, 10.262], [0.37, 9.464, 8.713]], "Si": [[3.514, 11.19, 6.898], [4.029, 9.919, 4.247], [7.761, 2.07, 5.233], [0.599, 7.564, 3.699], [7.823, 3.585, 10.883], [5.537, 7.153, 4.707], [1.766, 4.441, 7.175], [8.288, 3.913, 3.726], [5.394, 4.488, 3.196], [5.626, 6.256, 7.753], [10.785, 3.386, 0.244], [4.033, 4.171, 9.085], [10.757, 5.962, 10.421], [3.897, 1.643, 10.667], [1.863, 8.987, 8.463], [1.759, 6.641, 6.308], [10.286, 5.59, 2.15], [6.414, 0.242, 0.498], [7.992, 6.494, 9.672], [4.415, 8.368, 9.656], [1.161, 0.569, 0.07], [1.281, 10.17, 2.763], [1.065, 1.431, 6.78], [10.998, 11.035, 8.904], [7.929, 7.73, 2.873], [9.744, 0.276, 6.266], [8.256, 1.129, 9.524], [6.451, 8.338, 0.323]]}}, "run_times": ["melt and quench on the learned potential PET-MAD-S 1.6 (with VASP's single points, to correct its pressure), 6 runs (100 to 102 atoms): 6,577 to 7,485 s each on 4 vCPUs (AMD EPYC).", "r²SCAN+rVV10 relaxation in VASP, 6 runs (100 to 102 atoms): 449 to 1,007 s each on 16 vCPUs (AMD EPYC, Intel Xeon).", "r²SCAN response to a field in VASP, 4 runs (100 to 102 atoms): 781 to 2,926 s each on 16 vCPUs (AMD EPYC, Intel Xeon).", "r²SCAN+rVV10 force constants in VASP, 4 runs (100 to 102 atoms): 628 to 1,452 s each on 16 vCPUs (AMD EPYC).", "r²SCAN+rVV10 elastic constants in VASP, 5 runs (100 to 102 atoms): 781 to 1,456 s each on 16 vCPUs (AMD EPYC, Intel Xeon).", "HSE06 levels in VASP, 4 runs (100 to 102 atoms): 136 to 250 s each on 16 vCPUs (AMD EPYC, Intel Xeon).", "r²SCAN optical spectrum in VASP, 4 runs (100 to 102 atoms): 597 to 978 s each on 16 vCPUs (AMD EPYC, Intel Xeon).", "r²SCAN response to a field in VASP (again, by damped steps, as the Born charges had missed their sum rule), 2 runs (100 to 102 atoms): 2,104 to 3,103 s each on 16 vCPUs (AMD EPYC).", "r²SCAN+rVV10 elastic constants in VASP, with no result: 1,133 s on 16 vCPUs (Intel Xeon)."]}